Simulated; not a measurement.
{"material": "amorphous Mg₀.₅Nd₀.₅O₀.₉₁N₀.₂₃ on GaSb", "family": "amorphous insulators on silicon, germanium and other cubic channels", "design": {"channel": "GaSb", "host": "Mg", "guest": "Nd", "share": 0.5, "nitrogen": 0.2}, "what": "one periodic stack of amorphous Mg₀.₅Nd₀.₅O₀.₉₁N₀.₂₃ and GaSb(001), with two interfaces", "formula": "Ga48Mg39Nd39N21O78Sb40", "method": "A stack is periodic, with two abrupt interfaces on GaSb(001), and has no native oxide, interlayer, hydrogen or fixed charge. Both of the channel's faces end in Ga. The insulator has just enough extra anions to take the electrons of the faces' cut bonds. The insulator was melted and quenched between the faces by the learned potential PET-MAD, with every mass set to 25 u, under restraints that keep the channel whole, its back bonds free of anions, the anions apart and the film unpolarised. Then r²SCAN relaxed it for up to about eight steps at one k-point, with the channel's inner planes held, and lined up the two sides by the potentials at their atoms. The insulator's edges are medians over 6 cells of the glass alone, which PET-MAD quenched and r²SCAN relaxed. They are from PBE0 with 1/ε∞ of exact exchange, in one snapshot of PET-MAD's zero-point and 300 K vibrations. The channel's edges are HSE06's at r²SCAN's lattice, with the valence edge raised as spin–orbit coupling raises r²SCAN's. The code is our DFT code, but for the channel's lattice and spin–orbit shift and the glass's ε∞, which are VASP's.", "check_against_measurements": {"summary": "This method failed its check, against internal photoemission from one group on 12 channels and photoemission from seven groups on silicon. Between channels, a change in the insulator's conduction edge over the channel's valence edge was 0.68 eV off (root mean square), where 0.5 was allowed and predicting no change gives 0.70. A change of insulator was 0.69 eV off for electrons, against 0.64, and 0.87 for holes, against 0.92. Without silica, both were about twice as far off as predicting no change. Against internal photoemission, the conduction edges of insulators other than silica lay 0.5 eV too low on silicon, on average, and 0.5 eV too high on germanium. Barriers for holes were 0.7 eV too high on average, and Al₂O₃'s and HfO₂'s on silicon 0.9 to 2.3 eV too high. Nine of the alloy channels weren't compared, SiGe among them. The channel's gap, which the barrier for electrons subtracts, is unchecked, as are the density, the permittivity and the bonds.", "properties": {}}, "known_limit": "Where our DFT code holds a lanthanide's 4f shell in the core, it uses pslibrary's PAW files with an added f projector. That projector was set by agreement with VASP, so a repeat in VASP isn't wholly independent.", "caveats": ["The potential feels no long-range field, and it sets where the ions near the interface end up, and so the interface's dipole. Melting eight pairs again in r²SCAN moved their mean barriers by up to 0.7 eV, and the standard errors leave that out.", "A stack has a gap if r²SCAN gives it over 0.3 eV at its one k-point. The others are averaged in, and the mean is unsound if they are the majority.", "The learned potential treated Nd as La. DFT has Nd with its 4f shell in the core, so the edges leave out any 4f levels.", "By our own rule, a cell is partly crystallised if its cations' strongest Bragg peak is over half a perfect crystal's. Glassy ones have 0.15 to 0.4 of it, and some lie between.", "The hybrid's gaps of these glasses can miss those of real films by about 2 eV either way. Silica's is 9.9 eV against a measured 8.9 (Afanas'ev and Stesmans, 2000)."], "this_stack": {"electron_barrier_ev": 1.402, "hole_barrier_ev": 1.545, "r2scan_gap_at_one_k_point_ev": 0.212}, "mean_of_all_stacks": {"electron_barrier_ev": 1.509, "hole_barrier_ev": 1.439, "percent_with_a_gap": 60.0}, "partly_crystallised": false, "strongest_bragg_peak_of_the_cations": 0.162, "mean_atom_of_the_channel_faces": {"bonds_to_insulator_anions": 1.938, "bonds_to_insulator_cations": 0.312, "bonds_along_the_face": 0.0, "share_with_under_four_bonds": 0.188}, "largest_force_left_ev_angstrom": 1.026, "quench_ps": 13.8, "structure_from_learned_potential": {"lattice_angstrom": [[12.272, 0.0, 0.0], [0.0, 12.272, 0.0], [0.0, 0.0, 35.847]], "sites_fractional": [["Ga", 0.036, 0.0199, 0.4614], ["Ga", 0.2566, 0.1894, 0.4298], ["Ga", 0.9919, 0.4522, 0.4414], ["Ga", 0.3372, 0.81, 0.4277], ["Ga", 0.5249, 0.9936, 0.4216], ["Ga", 0.7003, 0.1869, 0.4147], ["Ga", 0.5163, 0.5465, 0.4284], ["Ga", 0.736, 0.7291, 0.4259], ["Sb", 0.1367, 0.3573, 0.3915], ["Sb", 0.3863, 0.1086, 0.3798], ["Sb", 0.1345, 0.8885, 0.3944], ["Sb", 0.3766, 0.6353, 0.3826], ["Sb", 0.6217, 0.379, 0.3897], ["Sb", 0.8876, 0.1086, 0.3898], ["Sb", 0.6411, 0.8663, 0.3777], ["Sb", 0.8923, 0.6144, 0.3921], ["Ga", 0.0014, 0.2487, 0.3456], ["Ga", 0.2451, 0.9941, 0.3421], ["Ga", 0.0083, 0.7555, 0.3474], ["Ga", 0.2457, 0.4938, 0.3448], ["Ga", 0.5006, 0.255, 0.343], ["Ga", 0.7599, 0.0052, 0.3413], ["Ga", 0.5031, 0.7519, 0.3398], ["Ga", 0.7552, 0.501, 0.3456], ["Sb", 0.125, 0.125, 0.2996], ["Sb", 0.375, 0.375, 0.2996], ["Sb", 0.125, 0.625, 0.2996], ["Sb", 0.375, 0.875, 0.2996], ["Sb", 0.625, 0.125, 0.2996], ["Sb", 0.875, 0.375, 0.2996], ["Sb", 0.625, 0.625, 0.2996], ["Sb", 0.875, 0.875, 0.2996], ["Ga", 0.0, 0.0, 0.2568], ["Ga", 0.25, 0.25, 0.2568], ["Ga", 0.0, 0.5, 0.2568], ["Ga", 0.25, 0.75, 0.2568], ["Ga", 0.5, 0.0, 0.2568], ["Ga", 0.75, 0.25, 0.2568], ["Ga", 0.5, 0.5, 0.2568], ["Ga", 0.75, 0.75, 0.2568], ["Sb", 0.125, 0.375, 0.214], ["Sb", 0.375, 0.125, 0.214], ["Sb", 0.125, 0.875, 0.214], ["Sb", 0.375, 0.625, 0.214], ["Sb", 0.625, 0.375, 0.214], ["Sb", 0.875, 0.125, 0.214], ["Sb", 0.625, 0.875, 0.214], ["Sb", 0.875, 0.625, 0.214], ["Ga", 0.0, 0.25, 0.1712], ["Ga", 0.25, 0.0, 0.1712], ["Ga", 0.0, 0.75, 0.1712], ["Ga", 0.25, 0.5, 0.1712], ["Ga", 0.5, 0.25, 0.1712], ["Ga", 0.75, 0.0, 0.1712], ["Ga", 0.5, 0.75, 0.1712], ["Ga", 0.75, 0.5, 0.1712], ["Sb", 0.125, 0.125, 0.1284], ["Sb", 0.375, 0.375, 0.1284], ["Sb", 0.125, 0.625, 0.1284], ["Sb", 0.375, 0.875, 0.1284], ["Sb", 0.625, 0.125, 0.1284], ["Sb", 0.875, 0.375, 0.1284], ["Sb", 0.625, 0.625, 0.1284], ["Sb", 0.875, 0.875, 0.1284], ["Ga", 0.9985, 0.9994, 0.0829], ["Ga", 0.242, 0.2599, 0.0871], ["Ga", 0.9912, 0.5085, 0.0832], ["Ga", 0.2401, 0.7573, 0.0861], ["Ga", 0.5051, 0.9961, 0.0885], ["Ga", 0.7411, 0.2555, 0.0821], ["Ga", 0.5067, 0.4974, 0.0819], ["Ga", 0.7548, 0.7428, 0.082], ["Sb", 0.1227, 0.3857, 0.04], ["Sb", 0.3737, 0.1246, 0.0538], ["Sb", 0.1083, 0.8597, 0.0395], ["Sb", 0.3769, 0.648, 0.0436], ["Sb", 0.6146, 0.364, 0.0331], ["Sb", 0.8582, 0.1175, 0.0375], ["Sb", 0.6264, 0.8818, 0.0419], ["Sb", 0.8712, 0.6169, 0.0308], ["Ga", 0.9472, 0.2879, 0.0051], ["Ga", 0.2375, 0.0142, 0.0112], ["Ga", 0.0111, 0.7123, 0.9806], ["Ga", 0.2344, 0.548, 0.9997], ["Ga", 0.4508, 0.1187, 0.9863], ["Ga", 0.7017, 0.0095, 0.9872], ["Ga", 0.4533, 0.8328, 0.001], ["Ga", 0.77, 0.4533, 0.9864], ["O", 0.7087, 0.427, 0.8578], ["O", 0.4839, 0.3448, 0.5248], ["N", 0.5401, 0.6165, 0.7094], ["O", 0.9616, 0.933, 0.7184], ["Nd", 0.7344, 0.1781, 0.7387], ["O", 0.7526, 0.1583, 0.6668], ["Nd", 0.9097, 0.7693, 0.5365], ["Mg", 0.6048, 0.7266, 0.6716], ["O", 0.0575, 0.611, 0.7773], ["O", 0.7165, 0.9802, 0.734], ["Mg", 0.5474, 0.7497, 0.9019], ["Mg", 0.2666, 0.075, 0.9369], ["Nd", 0.4952, 0.5772, 0.9606], ["Nd", 0.7218, 0.1746, 0.5922], ["Nd", 0.2102, 0.2478, 0.6509], ["Nd", 0.5315, 0.2702, 0.6685], ["O", 0.538, 0.3231, 0.8996], ["O", 0.7145, 0.7009, 0.8975], ["Mg", 0.9245, 0.9049, 0.8387], ["N", 0.478, 0.5909, 0.8958], ["O", 0.1968, 0.4105, 0.7725], ["Mg", 0.5978, 0.4587, 0.7319], ["Mg", 0.8819, 0.3758, 0.744], ["N", 0.4489, 0.8914, 0.4514], ["O", 0.9559, 0.3697, 0.8769], ["O", 0.7949, 0.7242, 0.5852], ["Nd", 0.6453, 0.8515, 0.5765], ["Mg", 0.2799, 0.9841, 0.784], ["O", 0.0441, 0.6706, 0.6738], ["Nd", 0.0564, 0.4623, 0.8236], ["O", 0.3026, 0.1385, 0.8825], ["Mg", 0.2657, 0.6382, 0.5806], ["Mg", 0.8983, 0.5961, 0.7009], ["Mg", 0.0535, 0.7411, 0.8915], ["Nd", 0.575, 0.9832, 0.78], ["Mg", 0.1811, 0.7137, 0.7711], ["Mg", 0.8388, 0.4803, 0.5259], ["O", 0.9467, 0.6007, 0.513], ["N", 0.4876, 0.867, 0.6751], ["O", 0.3392, 0.8551, 0.589], ["O", 0.6106, 0.6538, 0.4457], ["Mg", 0.6969, 0.0031, 0.8938], ["Nd", 0.3549, 0.3296, 0.917], ["O", 0.6815, 0.4764, 0.9416], ["O", 0.1531, 0.8882, 0.767], ["Mg", 0.4186, 0.0122, 0.86], ["Mg", 0.9143, 0.6776, 0.7845], ["O", 0.7765, 0.9602, 0.945], ["O", 0.2865, 0.1525, 0.7697], ["O", 0.8917, 0.3881, 0.7975], ["Nd", 0.3689, 0.5167, 0.6788], ["Mg", 0.1612, 0.8584, 0.5707], ["O", 0.7215, 0.1654, 0.5246], ["Nd", 0.8995, 0.774, 0.6402], ["Nd", 0.1163, 0.2329, 0.7489], ["O", 0.3203, 0.4907, 0.9581], ["O", 0.0986, 0.2441, 0.8184], ["O", 0.3954, 0.3678, 0.6384], ["O", 0.4324, 0.3363, 0.8006], ["O", 0.8207, 0.6784, 0.7396], ["O", 0.6322, 0.5254, 0.7799], ["O", 0.0076, 0.2911, 0.6414], ["Mg", 0.1281, 0.5118, 0.732], ["Mg", 0.3333, 0.6036, 0.8663], ["Mg", 0.1239, 0.9367, 0.7134], ["O", 0.2416, 0.3488, 0.5213], ["Mg", 0.2268, 0.7994, 0.8445], ["Mg", 0.8117, 0.8175, 0.9205], ["O", 0.1451, 0.3269, 0.9354], ["O", 0.246, 0.861, 0.6918], ["N", 0.7258, 0.3604, 0.718], ["O", 0.8015, 0.8972, 0.8701], ["O", 0.2895, 0.6727, 0.8141], ["O", 0.0076, 0.8561, 0.5865], ["Nd", 0.361, 0.8757, 0.5184], ["Mg", 0.8164, 0.8463, 0.7327], ["O", 0.5702, 0.7063, 0.618], ["N", 0.6237, 0.095, 0.4463], ["Nd", 0.6762, 0.2523, 0.9383], ["O", 0.2878, 0.9453, 0.8362], ["Mg", 0.5333, 0.5026, 0.522], ["Nd", 0.3576, 0.5086, 0.7802], ["Mg", 0.579, 0.7933, 0.4744], ["N", 0.4735, 0.7691, 0.9534], ["Nd", 0.1437, 0.5082, 0.9183], ["Nd", 0.8376, 0.5311, 0.8918], ["N", 0.3533, 0.2078, 0.9609], ["N", 0.2689, 0.624, 0.729], ["Nd", 0.1287, 0.0376, 0.8615], ["O", 0.2535, 0.4532, 0.8611], ["Mg", 0.661, 0.6578, 0.7511], ["O", 0.175, 0.4993, 0.5905], ["N", 0.5458, 0.9174, 0.8833], ["O", 0.5273, 0.1412, 0.7256], ["O", 0.2975, 0.6606, 0.6379], ["N", 0.5865, 0.0843, 0.9627], ["N", 0.1433, 0.6376, 0.97], ["Mg", 0.911, 0.9853, 0.5843], ["O", 0.6641, 0.3447, 0.6228], ["O", 0.3851, 0.1427, 0.6513], ["Nd", 0.285, 0.2535, 0.8281], ["O", 0.2026, 0.9708, 0.5358], ["O", 0.7292, 0.1774, 0.8029], ["Nd", 0.9492, 0.0944, 0.676], ["O", 0.604, 0.7912, 0.7779], ["Mg", 0.8848, 0.212, 0.5257], ["O", 0.1751, 0.9489, 0.9182], ["O", 0.4838, 0.1082, 0.8216], ["Nd", 0.9986, 0.9987, 0.9518], ["O", 0.1637, 0.0998, 0.459], ["O", 0.4425, 0.5053, 0.4713], ["N", 0.1413, 0.0931, 0.9796], ["O", 0.9289, 0.2183, 0.7289], ["O", 0.2939, 0.7449, 0.4738], ["N", 0.873, 0.3458, 0.9636], ["Mg", 0.4141, 0.7735, 0.6307], ["O", 0.7462, 0.8035, 0.6788], ["Nd", 0.7113, 0.7627, 0.835], ["Nd", 0.0928, 0.4708, 0.5302], ["O", 0.9785, 0.4627, 0.7135], ["Nd", 0.4117, 0.0345, 0.5988], ["O", 0.8286, 0.6148, 0.8273], ["Nd", 0.5948, 0.2526, 0.8386], ["O", 0.8786, 0.835, 0.7917], ["N", 0.3862, 0.5641, 0.5475], ["Nd", 0.4257, 0.7622, 0.7309], ["Nd", 0.8952, 0.2109, 0.8387], ["Nd", 0.6936, 0.5587, 0.603], ["Mg", 0.0136, 0.259, 0.5874], ["Mg", 0.5034, 0.9427, 0.9381], ["Nd", 0.8204, 0.3603, 0.6627], ["O", 0.4555, 0.3751, 0.7209], ["Nd", 0.7852, 0.0007, 0.486], ["O", 0.9893, 0.8876, 0.4814], ["O", 0.166, 0.7206, 0.5416], ["N", 0.5981, 0.0328, 0.6034], ["N", 0.9703, 0.7931, 0.9384], ["Mg", 0.3247, 0.598, 0.4952], ["O", 0.0166, 0.5891, 0.8792], ["N", 0.1444, 0.1059, 0.6953], ["Nd", 0.2583, 0.7986, 0.9469], ["O", 0.9779, 0.0402, 0.8159], ["O", 0.7191, 0.1641, 0.8848], ["O", 0.1913, 0.4218, 0.6836], ["O", 0.1742, 0.5519, 0.4764], ["Nd", 0.2175, 0.1524, 0.5237], ["O", 0.9925, 0.1277, 0.9008], ["Mg", 0.9968, 0.9358, 0.7734], ["O", 0.5474, 0.8379, 0.525], ["Mg", 0.1999, 0.714, 0.6802], ["Mg", 0.363, 0.3703, 0.4866], ["O", 0.3548, 0.2241, 0.4676], ["O", 0.409, 0.9392, 0.7574], ["O", 0.9105, 0.1402, 0.5774], ["O", 0.8032, 0.93, 0.5462], ["O", 0.8536, 0.9657, 0.6351], ["Mg", 0.1977, 0.2456, 0.9799], ["N", 0.9408, 0.3583, 0.5453], ["N", 0.849, 0.5521, 0.6453], ["O", 0.7397, 0.8196, 0.4678], ["Nd", 0.5333, 0.1777, 0.502], ["Nd", 0.3606, 0.0135, 0.6985], ["Mg", 0.7559, 0.4792, 0.8087], ["O", 0.2241, 0.7056, 0.8911], ["O", 0.0688, 0.8475, 0.8516], ["Nd", 0.6665, 0.9747, 0.6687], ["Mg", 0.5913, 0.4747, 0.89], ["N", 0.3655, 0.9607, 0.9779], ["O", 0.4034, 0.0838, 0.5363], ["O", 0.6884, 0.5169, 0.5397], ["Nd", 0.3493, 0.3969, 0.5739], ["O", 0.1779, 0.2174, 0.5874], ["Nd", 0.0566, 0.4962, 0.6428], ["Mg", 0.9967, 0.2813, 0.9204], ["O", 0.9412, 0.1103, 0.4878], ["Nd", 0.1073, 0.719, 0.4766], ["Mg", 0.4306, 0.2409, 0.7549]]}, "structure_after_r2scan": {"lattice_angstrom": [[12.272, 0.0, 0.0], [0.0, 12.272, 0.0], [0.0, 0.0, 35.847]], "sites_fractional": [["Ga", 0.0569, 0.0084, 0.4833], ["Ga", 0.2518, 0.1889, 0.4324], ["Ga", 0.0062, 0.4511, 0.4478], ["Ga", 0.3375, 0.8085, 0.4311], ["Ga", 0.5204, 0.9959, 0.4233], ["Ga", 0.6961, 0.1873, 0.416], ["Ga", 0.5182, 0.5479, 0.43], ["Ga", 0.7393, 0.7313, 0.4275], ["Sb", 0.1381, 0.3561, 0.3932], ["Sb", 0.3824, 0.1104, 0.3813], ["Sb", 0.1383, 0.8753, 0.3923], ["Sb", 0.3754, 0.6361, 0.3834], ["Sb", 0.6214, 0.3812, 0.3897], ["Sb", 0.8841, 0.1113, 0.3894], ["Sb", 0.641, 0.8683, 0.3795], ["Sb", 0.8949, 0.6141, 0.394], ["Ga", 0.0019, 0.2503, 0.3463], ["Ga", 0.2446, 0.9932, 0.3426], ["Ga", 0.0046, 0.7514, 0.3475], ["Ga", 0.2438, 0.4919, 0.3457], ["Ga", 0.4994, 0.2548, 0.3435], ["Ga", 0.7586, 0.0062, 0.3415], ["Ga", 0.5029, 0.7531, 0.3408], ["Ga", 0.7582, 0.504, 0.3463], ["Sb", 0.125, 0.125, 0.2996], ["Sb", 0.375, 0.375, 0.2996], ["Sb", 0.125, 0.625, 0.2996], ["Sb", 0.375, 0.875, 0.2996], ["Sb", 0.625, 0.125, 0.2996], ["Sb", 0.875, 0.375, 0.2996], ["Sb", 0.625, 0.625, 0.2996], ["Sb", 0.875, 0.875, 0.2996], ["Ga", 0.0, 0.0, 0.2568], ["Ga", 0.25, 0.25, 0.2568], ["Ga", 0.0, 0.5, 0.2568], ["Ga", 0.25, 0.75, 0.2568], ["Ga", 0.5, 0.0, 0.2568], ["Ga", 0.75, 0.25, 0.2568], ["Ga", 0.5, 0.5, 0.2568], ["Ga", 0.75, 0.75, 0.2568], ["Sb", 0.125, 0.375, 0.214], ["Sb", 0.375, 0.125, 0.214], ["Sb", 0.125, 0.875, 0.214], ["Sb", 0.375, 0.625, 0.214], ["Sb", 0.625, 0.375, 0.214], ["Sb", 0.875, 0.125, 0.214], ["Sb", 0.625, 0.875, 0.214], ["Sb", 0.875, 0.625, 0.214], ["Ga", 0.0, 0.25, 0.1712], ["Ga", 0.25, 0.0, 0.1712], ["Ga", 0.0, 0.75, 0.1712], ["Ga", 0.25, 0.5, 0.1712], ["Ga", 0.5, 0.25, 0.1712], ["Ga", 0.75, 0.0, 0.1712], ["Ga", 0.5, 0.75, 0.1712], ["Ga", 0.75, 0.5, 0.1712], ["Sb", 0.125, 0.125, 0.1284], ["Sb", 0.375, 0.375, 0.1284], ["Sb", 0.125, 0.625, 0.1284], ["Sb", 0.375, 0.875, 0.1284], ["Sb", 0.625, 0.125, 0.1284], ["Sb", 0.875, 0.375, 0.1284], ["Sb", 0.625, 0.625, 0.1284], ["Sb", 0.875, 0.875, 0.1284], ["Ga", 0.9963, 0.9995, 0.0829], ["Ga", 0.2411, 0.2609, 0.0866], ["Ga", 0.9886, 0.5103, 0.0824], ["Ga", 0.2419, 0.7542, 0.0865], ["Ga", 0.5034, 0.9978, 0.0885], ["Ga", 0.7397, 0.2565, 0.0823], ["Ga", 0.5067, 0.4982, 0.0819], ["Ga", 0.7535, 0.7426, 0.0809], ["Sb", 0.1192, 0.3855, 0.0393], ["Sb", 0.3749, 0.1275, 0.0529], ["Sb", 0.1065, 0.8557, 0.0412], ["Sb", 0.3748, 0.6416, 0.0433], ["Sb", 0.6071, 0.3595, 0.0341], ["Sb", 0.8555, 0.1162, 0.0384], ["Sb", 0.6222, 0.8806, 0.0415], ["Sb", 0.8678, 0.6162, 0.0291], ["Ga", 0.9405, 0.2853, 0.0043], ["Ga", 0.2348, 0.0082, 0.0143], ["Ga", 0.0156, 0.717, 0.9823], ["Ga", 0.2333, 0.5407, 0.9984], ["Ga", 0.4469, 0.1127, 0.9849], ["Ga", 0.7031, 0.0116, 0.9884], ["Ga", 0.4506, 0.8219, 0.0013], ["Ga", 0.7597, 0.4474, 0.9848], ["O", 0.6992, 0.4272, 0.8546], ["O", 0.4852, 0.3419, 0.5272], ["N", 0.526, 0.637, 0.7125], ["O", 0.97, 0.9524, 0.7189], ["Nd", 0.7356, 0.2036, 0.7354], ["O", 0.759, 0.1741, 0.6669], ["Nd", 0.8569, 0.7701, 0.5287], ["Mg", 0.605, 0.7442, 0.6752], ["O", 0.0537, 0.6281, 0.78], ["O", 0.7311, 0.007, 0.7297], ["Mg", 0.5538, 0.7376, 0.9036], ["Mg", 0.2614, 0.0634, 0.9423], ["Nd", 0.4828, 0.5664, 0.9571], ["Nd", 0.7128, 0.1917, 0.589], ["Nd", 0.2095, 0.2601, 0.6477], ["Nd", 0.5214, 0.2883, 0.6675], ["O", 0.5266, 0.3173, 0.8981], ["O", 0.7211, 0.7019, 0.8998], ["Mg", 0.9325, 0.9177, 0.8387], ["N", 0.4735, 0.5869, 0.8938], ["O", 0.2136, 0.4364, 0.7742], ["Mg", 0.5981, 0.481, 0.7286], ["Mg", 0.8909, 0.3937, 0.7433], ["N", 0.4444, 0.8955, 0.4539], ["O", 0.9529, 0.3734, 0.8753], ["O", 0.7698, 0.7327, 0.5839], ["Nd", 0.6195, 0.8568, 0.5772], ["Mg", 0.2828, 0.0041, 0.7849], ["O", 0.0547, 0.6972, 0.6571], ["Nd", 0.0527, 0.4821, 0.8231], ["O", 0.268, 0.1841, 0.8737], ["Mg", 0.2728, 0.6422, 0.5841], ["Mg", 0.8434, 0.5829, 0.7023], ["Mg", 0.0538, 0.7456, 0.8902], ["Nd", 0.5782, 0.9948, 0.7692], ["Mg", 0.1804, 0.7254, 0.7719], ["Mg", 0.8474, 0.4857, 0.5287], ["O", 0.9594, 0.6126, 0.5193], ["N", 0.4932, 0.8908, 0.6766], ["O", 0.3979, 0.8742, 0.5871], ["O", 0.6125, 0.6565, 0.4463], ["Mg", 0.7046, 0.0041, 0.8967], ["Nd", 0.3415, 0.3197, 0.9137], ["O", 0.6693, 0.4693, 0.9405], ["O", 0.1607, 0.9031, 0.7662], ["Mg", 0.4517, 0.9791, 0.8529], ["Mg", 0.9041, 0.6887, 0.7847], ["O", 0.7833, 0.9617, 0.9475], ["O", 0.2868, 0.1754, 0.7681], ["O", 0.888, 0.417, 0.7965], ["Nd", 0.3556, 0.5302, 0.6811], ["Mg", 0.1141, 0.8668, 0.5595], ["O", 0.7164, 0.1749, 0.5225], ["Nd", 0.8938, 0.7731, 0.6344], ["Nd", 0.1281, 0.2661, 0.7406], ["O", 0.3115, 0.4832, 0.9554], ["O", 0.0811, 0.2823, 0.8069], ["O", 0.3866, 0.386, 0.6396], ["O", 0.4384, 0.3474, 0.8021], ["O", 0.802, 0.6856, 0.7417], ["O", 0.6018, 0.5383, 0.7804], ["O", 0.0023, 0.3031, 0.6418], ["Mg", 0.1307, 0.5322, 0.7358], ["Mg", 0.3261, 0.6042, 0.8662], ["Mg", 0.1311, 0.9542, 0.7127], ["O", 0.244, 0.3531, 0.525], ["Mg", 0.2322, 0.8081, 0.845], ["Mg", 0.819, 0.818, 0.9226], ["O", 0.13, 0.3302, 0.9381], ["O", 0.2525, 0.8802, 0.689], ["N", 0.7385, 0.3978, 0.7164], ["O", 0.8148, 0.9037, 0.8728], ["O", 0.2972, 0.6795, 0.8132], ["O", 0.9708, 0.8525, 0.5775], ["Nd", 0.358, 0.8753, 0.5214], ["Mg", 0.8215, 0.8608, 0.7316], ["O", 0.5702, 0.7139, 0.6223], ["N", 0.621, 0.0957, 0.4482], ["Nd", 0.6641, 0.2507, 0.937], ["O", 0.2998, 0.953, 0.8369], ["Mg", 0.5393, 0.5013, 0.5234], ["Nd", 0.3931, 0.5259, 0.7794], ["Mg", 0.5758, 0.7954, 0.4738], ["N", 0.4665, 0.7601, 0.9531], ["Nd", 0.1322, 0.5066, 0.9186], ["Nd", 0.8252, 0.5368, 0.8862], ["N", 0.3467, 0.1975, 0.9585], ["N", 0.2551, 0.6485, 0.7246], ["Nd", 0.136, 0.0472, 0.8632], ["O", 0.2366, 0.4597, 0.864], ["Mg", 0.6431, 0.6792, 0.7561], ["O", 0.1781, 0.5015, 0.5952], ["N", 0.5635, 0.9008, 0.8854], ["O", 0.5314, 0.1652, 0.7245], ["O", 0.3099, 0.6769, 0.6387], ["N", 0.5855, 0.0805, 0.9626], ["N", 0.1442, 0.6369, 0.9706], ["Mg", 0.8851, 0.9884, 0.5826], ["O", 0.6542, 0.353, 0.6231], ["O", 0.386, 0.1637, 0.6508], ["Nd", 0.2644, 0.2957, 0.8226], ["O", 0.1694, 0.9757, 0.5251], ["O", 0.7397, 0.2124, 0.7985], ["Nd", 0.9519, 0.1051, 0.6777], ["O", 0.6086, 0.8153, 0.7826], ["Mg", 0.8827, 0.2159, 0.5268], ["O", 0.1779, 0.9498, 0.9174], ["O", 0.5195, 0.0859, 0.8203], ["Nd", 0.0002, 0.9982, 0.949], ["O", 0.157, 0.1069, 0.4634], ["O", 0.447, 0.5064, 0.4735], ["N", 0.1371, 0.0861, 0.9828], ["O", 0.932, 0.2372, 0.7286], ["O", 0.2946, 0.7441, 0.4763], ["N", 0.8583, 0.336, 0.9637], ["Mg", 0.4248, 0.7877, 0.6324], ["O", 0.7514, 0.8128, 0.6789], ["Nd", 0.7096, 0.7876, 0.8391], ["Nd", 0.0974, 0.4696, 0.5367], ["O", 0.9799, 0.493, 0.7132], ["Nd", 0.4218, 0.0511, 0.6001], ["O", 0.8083, 0.6283, 0.8265], ["Nd", 0.5998, 0.2449, 0.8395], ["O", 0.8834, 0.8506, 0.7905], ["N", 0.394, 0.5663, 0.5505], ["Nd", 0.403, 0.7846, 0.7265], ["Nd", 0.9084, 0.2347, 0.8303], ["Nd", 0.6861, 0.573, 0.603], ["Mg", 0.0083, 0.2589, 0.5886], ["Mg", 0.505, 0.9325, 0.9387], ["Nd", 0.8151, 0.3638, 0.6583], ["O", 0.4569, 0.3961, 0.7207], ["Nd", 0.7799, 0.0118, 0.4859], ["O", 0.9887, 0.8738, 0.4883], ["O", 0.1949, 0.7391, 0.5453], ["N", 0.6032, 0.0488, 0.6041], ["N", 0.9794, 0.7985, 0.9396], ["Mg", 0.329, 0.5991, 0.4981], ["O", 0.0083, 0.5942, 0.8785], ["N", 0.1514, 0.1232, 0.6925], ["Nd", 0.2546, 0.7937, 0.9465], ["O", 0.9905, 0.0547, 0.8171], ["O", 0.7104, 0.163, 0.8853], ["O", 0.1859, 0.4129, 0.6902], ["O", 0.177, 0.5458, 0.4827], ["Nd", 0.2281, 0.1628, 0.5243], ["O", 0.9985, 0.1257, 0.9013], ["Mg", 0.0045, 0.9518, 0.7736], ["O", 0.5389, 0.8263, 0.5241], ["Mg", 0.1989, 0.7357, 0.6747], ["Mg", 0.3617, 0.3737, 0.4884], ["O", 0.3513, 0.2252, 0.4706], ["O", 0.4035, 0.9569, 0.7548], ["O", 0.8946, 0.1469, 0.5795], ["O", 0.7729, 0.9403, 0.5445], ["O", 0.8625, 0.9718, 0.6371], ["Mg", 0.1911, 0.2412, 0.9789], ["N", 0.9443, 0.3603, 0.5458], ["N", 0.8441, 0.5581, 0.6437], ["O", 0.7424, 0.8186, 0.4718], ["Nd", 0.528, 0.1762, 0.5022], ["Nd", 0.364, 0.0355, 0.6974], ["Mg", 0.7387, 0.4903, 0.8059], ["O", 0.2232, 0.7099, 0.8906], ["O", 0.0748, 0.855, 0.851], ["Nd", 0.6837, 0.9888, 0.6658], ["Mg", 0.5811, 0.4662, 0.8877], ["N", 0.3646, 0.9533, 0.9795], ["O", 0.3968, 0.079, 0.5364], ["O", 0.6951, 0.5229, 0.5405], ["Nd", 0.3549, 0.4048, 0.575], ["O", 0.1704, 0.212, 0.5864], ["Nd", 0.0485, 0.5109, 0.6486], ["Mg", 0.9873, 0.2805, 0.9185], ["O", 0.9424, 0.0983, 0.496], ["Nd", 0.1084, 0.7145, 0.4853], ["Mg", 0.4317, 0.2608, 0.7551]]}, "definitions": "The barrier for holes is the channel's valence edge less the insulator's, and that for electrons is the insulator's conduction edge less the channel's. By our own rule, the glass's valence edge passes over one filled level for every 20 anions, which in oxides usually puts it 0.2 to 0.7 eV under the highest, and with nitrogen can put it further. Its conduction edge passes over up to as many empty levels that are spread over fewer than ten atoms.", "run_times": ["r²SCAN and HSE06 on the channel's crystal in our DFT code (8 atoms): 64 s on 16 vCPUs (AMD EPYC).", "melt, quench and vibrations of the glass with PET-MAD, 6 runs (111 atoms): 1,107 to 4,014 s each on 4 vCPUs (AMD EPYC, Intel Xeon).", "r²SCAN relaxation of the glass in our DFT code, 6 runs (111 atoms): 157 to 807 s each on 16 vCPUs (AMD EPYC, Intel Xeon).", "levels of the glass in our DFT code, once with HSE06 and twice with dielectric-dependent PBE0, 6 runs (111 atoms): 294 to 798 s each on 16 vCPUs (AMD EPYC, Intel Xeon).", "melt and quench of the insulator on the channel with PET-MAD, 10 runs (265 atoms): 499 to 1,721 s each on 16 vCPUs (AMD EPYC, Intel Xeon).", "r²SCAN relaxation of the stack in our DFT code, 10 runs (265 atoms): 516 to 1,469 s each on 16 vCPUs (AMD EPYC, Intel Xeon)."]}